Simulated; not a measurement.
{"property": "how strain changes a point defect's energies", "host": "L1₂ Al3Sc", "formula": "Al3Sc", "defect": "Nb on a site of Al", "symbol": "Nb_Al", "method": "Plane-wave PAW DFT, in a supercell of 108 sites with 6×6×6 k-points, Methfessel–Paxton smearing of 0.2 eV and the defect's own symmetry, at 0 K and without vibrations, dispersion or spin–orbit coupling. It started on that site and was rattled and relaxed, and no other site was searched. PBEsol relaxed the atoms to 0.005 eV/Å without strain, and to 0.01 at each strain of the series. r²SCAN and RPBE each moved the atoms again, without strain. Each method has its own lattice and elastic constants, and its cutoff's middle is 390 eV in PBEsol, 450 eV in r²SCAN and 390 eV in RPBE. Each relaxed cell was searched for lower electronic states of that symmetry. A strained one starts from the unstrained structure and magnetic order, so another form may come lower under strain. Dipoles come from the stress less the perfect supercell's, averaged over the defect's own symmetry.", "known_error": "On about 4×4×4 k-points the main method (PBEsol, or RPBE in Fe, Co and Ni) missed 63 measured volumes of solutes and vacancies in elemental metals by just over 25% of their mean size on average, with every clear sign right, which narrowly fails a mark that was set beforehand. It was worst in iron and for both vacancies that were checked, whose contractions came out about twice the measured ones. No compound was checked. The series' departures from straight lines depend on the k-mesh, and are unsure.", "definitions": "Strain and stress are positive in tension. The conventional cell's a lies along x and its b in the plane of x and y, and tensors are listed as xx, yy, zz, yz, xz and xy. The elastic dipole is minus the formation energy's slope in the strain, with the atoms' chemical potentials fixed. The relaxation volume is that energy's slope in the pressure, where 1 Å³ is 6.24 meV/GPa. It's the crystal's change of volume at a fixed number of sites. An atom's listed neighbours are only its nearest, and may leave out bonds that are over about a tenth longer. Under biaxial strain the crystal is a film on the named plane with a free face, and under uniaxial stress a bar along the named direction with free sides, both by linear elasticity. Slopes are for the printed orientation under each equivalent plane or direction. The series takes at each sign the one that lowers the energy most, as if the defect could turn.", "notes": [], "host_crystal": {"space_group": "Pm-3m", "a_b_c_Å": {"PBEsol": [4.071, 4.071, 4.071], "r²SCAN": [4.086, 4.086, 4.086], "RPBE": [4.138, 4.138, 4.138]}, "volume_per_atom_Å3": {"PBEsol": 16.87, "r²SCAN": 17.06, "RPBE": 17.71}, "bulk_modulus_GPa": {"PBEsol": 92, "r²SCAN": 94, "RPBE": 83}, "elastic_constants_in_PBEsol_GPa": {"C11": 192, "C12": 42, "C44": 78}}, "structure_in_PBEsol": {"point_group_within_0.04_Å": "4/mmm", "in_words": "One Nb has 8 Al at 2.82 Å and 4 Sc at 2.93 Å, and lies on a site of Al, which in the perfect crystal has 12 neighbours at a mean 2.88 Å.", "nearest_atoms_Å": ["Nb 0.00 0.00 0.00", "Al 2.01 -1.98 0.00", "Al 2.01 0.00 -1.98", "Al 2.01 0.00 1.98", "Al -2.01 -1.98 0.00", "Al -2.01 0.00 -1.98", "Al 2.01 1.98 0.00", "Al -2.01 0.00 1.98", "Al -2.01 1.98 0.00", "Sc 0.00 -2.07 -2.07", "Sc 0.00 -2.07 2.07", "Sc 0.00 2.07 -2.07", "Sc 0.00 2.07 2.07"]}, "Bader_charges_and_volumes_in_PBEsol": "Nb -0.49 e and 21.1 Å³; the perfect host's Al -0.36 e and 18.4 Å³; the perfect host's Sc +1.09 e and 12.2 Å³", "elastic_dipole_eV": {"PBEsol": [7.2, 2.3, 2.3, 0.0, 0.0, 0.0], "r²SCAN": [8.1, 2.6, 2.6, 0.0, 0.0, 0.0], "RPBE": [7.1, 2.3, 2.3, 0.0, 0.0, 0.0]}, "relaxation_volume_Å3": {"PBEsol": 6.9, "r²SCAN": 7.5, "RPBE": 7.6}, "slopes_of_the_formation_energy": {"meV_per_%_of_biaxial_strain": {"(0 0 1), (0 1 0)": {"PBEsol": -85, "r²SCAN": -96, "RPBE": -84}, "(1 0 0)": {"PBEsol": -15, "r²SCAN": -18, "RPBE": -16}}, "meV_per_%_of_strain_under_uniaxial_stress": {"[1 0 0]": {"PBEsol": -64, "r²SCAN": -73, "RPBE": -63}, "[0 1 0], [0 0 1]": {"PBEsol": -6, "r²SCAN": -7, "RPBE": -7}}}, "agreement_of_the_methods": "Each of the defect's volumes and slopes has 3 methods. Of the 4 that aren't close to zero, they agree on every sign, and their range is a median 13% of the largest size.", "series_in_PBEsol": {"hydrostatic_pressure": {"volume_change_%": [-1.5, 0.0, 1.5], "pressure_GPa": [1.42, 0.0, -1.33], "defect": {"change_in_formation_energy_meV": [61, 0, -58], "mean_distance_from_Nb_to_its_8_nearest_Al_Å": [2.806, 2.816, 2.824]}}, "biaxial_strain_on_(0 0 1)_unless_another_is_named": {"strain_%": [-2.0, -1.0, 0.0, 1.0, 2.0], "stress_GPa": [-4.75, -2.26, 0.0, 2.05, 3.88], "volume_change_per_unit_strain": 1.56, "defect": {"plane": ["(1 0 0)", "(1 0 0)", null, "(0 0 1)", "(0 0 1)"], "change_in_formation_energy_meV": [15, 11, 0, -89, -185], "mean_distance_from_Nb_to_its_8_nearest_Al_Å": [2.809, 2.812, 2.816, 2.829, 2.842]}}, "uniaxial_stress_along_[1 0 0]_unless_another_is_named": {"strain_%": [-1.0, 0.0, 1.0], "stress_GPa": [-1.79, 0.0, 1.74], "volume_change_per_unit_strain": 0.64, "defect": {"direction": ["[0 1 0]", null, "[1 0 0]"], "change_in_formation_energy_meV": [2, 0, -66], "mean_distance_from_Nb_to_its_8_nearest_Al_Å": [2.814, 2.816, 2.825]}}}, "run_times": ["PBEsol relaxation, in the DFT code (108 atoms): 26 s on 32 vCPUs (AMD EPYC).", "PBEsol relaxation and search for lower states of the perfect supercell, in the DFT code (108 atoms): 32 s on 32 vCPUs (AMD EPYC).", "PBEsol relaxation and search for lower states, in the DFT code (108 atoms): 261 s on 32 vCPUs (AMD EPYC).", "PBEsol relaxations and searches for lower states under strain of the perfect supercell, in the DFT code, 5 runs (108 atoms): 64 to 221 s each on 32 vCPUs (AMD EPYC).", "PBEsol relaxations and searches for lower states under strain, in the DFT code, 3 runs (108 atoms): 302 to 3,367 s each on 32 vCPUs (AMD EPYC, Intel Xeon).", "r²SCAN relaxation and search for lower states of the perfect supercell, in the DFT code (108 atoms): 53 s on 32 vCPUs (AMD EPYC).", "r²SCAN relaxation and search for lower states, in the DFT code (108 atoms): 395 s on 32 vCPUs (Intel Xeon).", "RPBE relaxation and search for lower states of the perfect supercell, in the DFT code (108 atoms): 46 s on 32 vCPUs (AMD EPYC).", "RPBE relaxation and search for lower states, in the DFT code (108 atoms): 346 s on 32 vCPUs (AMD EPYC)."]}